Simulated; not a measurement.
{"formula": "NiPd3Sn6", "space_group": "P2_1/c", "property": "plasma frequency and Fermi velocity", "method": {"name": "r²SCAN", "program": "The DFT code and BoltzTraP2 26.3.1", "known_error": "In our tests on 28 metals, its plasma frequencies missed the measured ones by 13% in the median and were mostly too high, most of all in the magnets Fe and FeSn, at 1.7 and 2.6 times the measured."}, "notes": ["BoltzTraP2 interpolated the bands from 2745 irreducible k-points. The sums over the Fermi surface are at 300 K, without spin–orbit coupling. The plasma frequency is Drude's, unscreened. All electrons are taken to have one mean free path λ, which isn't calculated. Correlations that make electrons heavier are left out."], "structure": {"cell": {"a": 7.089, "b": 6.534, "c": 10.842, "beta": 124.56}, "sites": [["Ni", "2a", 0, 0, 0], ["Pd", "2d", 0.5, 0, 0.5], ["Pd", "4e", 0.2891, 0.1669, 0.763], ["Sn", "4e", 0.0749, 0.5214, 0.7546], ["Sn", "4e", 0.2436, 0.6698, 0.0912], ["Sn", "4e", 0.3877, 0.1421, 0.0672]], "relaxed_in": "r²SCAN", "starting_structure": "a calculated one from the Alexandria database"}, "values": {"plasma_frequency_eV": 3.78, "rms_fermi_velocity_1e5_m_per_s": 5.56, "resistivity_times_mean_free_path_1e-16_ohm_m2": 20.4, "lowest_plasma_frequency_eV": 3.4, "highest_plasma_frequency_eV": 4.31, "resistivity_times_mean_free_path_along_best_axis_1e-16_ohm_m2": 15.8, "resistivity_times_mean_free_path_along_worst_axis_1e-16_ohm_m2": 24.6}, "ground_state": {"method": "r²SCAN", "program": "dft", "energy_above_hull_meV_per_atom": 82, "magnetic_order": "none"}, "notes_on_the_results": {"notes": ["The plasma frequency is 4.31 eV at 14° from the normal to the ab plane, 3.57 along b and 3.40 at 14° from a, with a root mean square of 3.78. On their own k-mesh, these sums have 0.37 states per eV and atom at the Fermi level.", "The resistivity times λ is 15.8 × 10⁻¹⁶ Ω m² at 13° from the normal to the ab plane, 23.1 along b and 24.6 at 13° from a, with a harmonic mean of 20.4."]}, "run_times": {"this_property": ["r²SCAN single point with band energies, 13 runs (20 atoms, 120 k-points): from 31 s (bands at 320 k-points) to 3.1 min (bands at 687 k-points) on 16 vCPUs, summing to 18 min.", "BoltzTraP2, band interpolation and Boltzmann transport, 5 runs (20 atoms, 8 bands): from 4 s (63 irreducible k-points) to 33 s (2,745 irreducible k-points) on 4 vCPUs (AMD EPYC), summing to 56 s.", "Together these used 5.0 vCPU-hours."]}}